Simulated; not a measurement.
{"formula": "BaSi2O5", "space_group": "Pnma", "property": "lattice thermal conductivity", "of": {"temperature_K": 600}, "method": {"name": "the phonons' Boltzmann equation by relaxation times, with three-phonon and isotope scattering, and wave-like tunnelling between branches, on forces from r²SCAN", "program": "The DFT code and phono3py 4.13, with our own scripts for the force constants", "known_error": "In our tests near 300 K, some in PBEsol, crystals that were too anharmonic for this method or had imaginary modes came out at 0.3 to 4 times the measured value."}, "notes": ["The crystal is taken as perfectly ordered, and any mixing of its elements on one kind of site, as in a solid solution, would usually lower the conductivity, and greatly if their masses differ widely.", "An element's sites are numbered in the order in which the structure lists them.", "Wavevectors q are in the reciprocal axes of the conventional cell.", "The remaining notes are on the crystal's structure and ground state.", "A crystal with this formula and space group has been made, but this one began from another, predicted structure, and needn't have the same arrangement of atoms.", "The gap in r²SCAN is typically 20 to 30% too narrow, by our tests."], "caution": "Some of these results are doubtful; see the notes after them.", "structure": {"cell": {"a": 5.115, "b": 7.469, "c": 13.249}, "sites": [["Ba", "4c", 0.1933, 0.25, 0.038], ["Si", "8d", 0.1892, 0.0391, 0.3019], ["O", "4c", 0.1532, 0.25, 0.2696], ["O", "8d", 0.1041, 0.0425, 0.7187], ["O", "8d", 0.2186, 0.5205, 0.9154]], "relaxed_in": "r²SCAN", "starting_structure": "a calculated one from the Alexandria database"}, "values": {"conductivity_W_per_m_K": null}, "ground_state": {"method": "r²SCAN", "program": "dft", "energy_above_hull_meV_per_atom": 94, "magnetic_order": "none"}, "notes_on_the_results": {"notes": ["The conductivity isn't settled, since the fitted force constants give imaginary phonons, among them one of 6i cm⁻¹ at q = (0, 1/4, 0) (in the Brillouin zone of Pnma), moving the atoms mostly along a, with 50% of its kinetic energy on Ba, 29% on O (12% on O2 and 11% on O3) and 21% on Si, which may be the fit's error or a real instability.", "With the imaginary modes simply left out, phono3py gives 1.8 W/(m K) at 600 K, as a mean over directions, with principal values from 0.91 to 3.6. That is by relaxation times and tunnelling, and without four-phonon scattering. It may be far off, and counts as no value. In our test in DFT, five real crystals with modes of up to 110i cm⁻¹ came out at 0.3 to 1.9 times their measured conductivities.", "A separate calculation of its harmonic spectrum, by frozen waves, found no imaginary mode at its own wavevectors.", "The remaining notes are on the crystal's structure and ground state.", "The crystal lies 94 meV per atom above another structure of this formula, a measured one (COD 9000082) in space group Pnma too but with its atoms arranged differently."]}, "run_times": {"this_property": ["Drawing of randomly displaced supercells: 3 s on 4 vCPUs (Intel Xeon).", "r²SCAN single point, 50 runs: from 7 s (96 atoms, 2 k-points) to 48 s (160 atoms, 6 k-points) on 16 vCPUs, summing to 14 min.", "r²SCAN DFPT permittivity and Born charges with their ground state (32 atoms, 24 k-points, further k-points of its own for the field's response): 27 s on 16 vCPUs (AMD EPYC).", "phono3py, harmonic phonons, after a fit of force constants to given forces (32 atoms, 189 q-points): 2.0 min on 16 vCPUs (AMD EPYC).", "phono3py, phonon Boltzmann transport by relaxation times with three-phonon scattering, after a fit of force constants to given forces (32 atoms, 189 q-points): 6.3 min on 16 vCPUs (AMD EPYC).", "Together these used 6.1 vCPU-hours."]}}